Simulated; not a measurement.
{"formula": "MnPtTeO6", "space_group": "P-31c", "property": "lattice thermal conductivity", "of": {"temperature_K": 300}, "method": {"name": "the phonons' Boltzmann equation with three-phonon, four-phonon and isotope scattering but none by spins, and wave-like tunnelling between branches, on forces from r²SCAN+U", "program": "The DFT code, phono3py 4.13 and FourPhonon 1.3, with our own scripts for the force constants", "known_error": "In our test of r²SCAN near 300 K on 44 crystals that are bonded in three dimensions, it lay typically 13% above single crystals' measured values and 50% above polycrystals', and one in ten was off by a factor of 2. None of those was a metal or a magnet, or held hydrogen."}, "notes": ["The conductivity is a mean over directions, for the perfect lattice as it is at 0 K, whether or not that survives to this temperature.", "The force constants were fitted to the forces in 78 randomly displaced supercells, with Born charges found by perturbation theory with PBEsol+U, on the crystal as relaxed in that, with a U of 3.9 eV on Mn.", "The forces are those of the antiferromagnetic state that was calculated, at 0 K. Heat that the spins carry is left out, and so is their scattering of phonons. That scattering would lower the lattice's part, above all where the spins are disordered. In our test at 300 K, MnF₂, MnO and MnTe, and NiO and Fe₂O₃ with a U, came out at 0.7 to 1.4 times their measured conductivities, but Cr₂O₃ at 3.4 times.", "The strongest bonds set the cubic forces' share, which says little of a loosely held atom.", "The carriers' medians are weighted by the heat that each mode carries, and that of the free path needn't be the product of the other two. These medians follow whichever modes still carry the heat, so more scattering can raise them.", "The carriers' speed along a direction is only its part that way, and the figures that name no direction are of the mean.", "Branches are counted from the lowest at each wavevector.", "The phonons' mesh has 405 wavevectors, and a listed mode's share of the heat is that of all its equivalent wavevectors together. The modes nearest Γ also stand for the longer waves that the mesh misses, so their shares, and those of the lowest frequencies, depend on the mesh.", "Tunnelling between branches is in the conductivity, and is left out of the shares of the heat and of the medians.", "The grains' walls are taken to scatter every phonon. The values by axis within one grain include tunnelling.", "The crystal is taken as perfectly ordered, and any mixing of its elements on one kind of site, as in a solid solution, would usually lower the conductivity, and greatly if their masses differ widely.", "The heat capacity and the diffusivity too are the vibrations' alone.", "Wavevectors q are in the reciprocal axes of the conventional cell.", "The values leave out spin–orbit coupling.", "The remaining notes are on the crystal's structure and ground state.", "In our tests on oxides of divalent Mn or Ni, the gap in r²SCAN with a U was mostly too narrow, by up to 1.8 eV.", "r²SCAN+U can choose the wrong magnetic order, or give one to a crystal that really has none."], "values": {"conductivity_W_per_m_K": 13, "conductivity_by_axis_W_per_m_K": {"a": 17, "b": 17, "c": 5.6}, "isotopically_pure_conductivity_W_per_m_K": 13, "conductivity_in_100_nm_grains_W_per_m_K": 7.5, "conductivity_by_axis_within_one_100_nm_grain_W_per_m_K": {"a": 9.5, "b": 9.5, "c": 3.5}, "frequency_below_which_heat_is_carried_in_100_nm_grains_cm-1": {"50%": 91, "90%": 218}, "percent_of_heat_by_the_lowest_three_branches_in_100_nm_grains": 47, "lattice_thermal_diffusivity_mm2_per_s": 5.1, "isochoric_heat_capacity_MJ_per_m3_K": 2.57, "heat_carriers": {"median_free_path_nm": 53, "median_speed_km_per_s": 2.8, "median_lifetime_ps": 18, "percent_of_heat_capacity_that_carries_half_the_heat": 1.4}, "heat_carriers_along_the_best_direction": {"median_speed_km_per_s": 2.4, "median_lifetime_ps": 17, "percent_of_heat_capacity_that_carries_half_the_heat": 0.81}, "heat_carriers_along_the_worst_direction": {"median_speed_km_per_s": 1.8, "median_lifetime_ps": 22, "percent_of_heat_capacity_that_carries_half_the_heat": 0.64}, "frequency_below_which_heat_is_carried_cm-1": {"50%": 71, "90%": 145}, "percent_of_heat_by_frequency_cm-1": {"0 to 50": 22, "50 to 75": 32, "75 to 100": 18, "100 to 125": 12, "125 to 150": 8, "150 to 175": 2, "175 to 200": 1, "200 to 225": 1, "225 to 250": 2, "over 250": 3}, "percent_of_heat_by_branch": {"1": 13, "2": 26, "3": 22, "4": 7, "5": 13, "6": 7, "7 to 54": 11}, "modes_that_carry_the_most_heat": [{"branch": 3, "at": "q = (1/9, 0, 0)", "equivalent_wavevectors": 6, "frequency_cm-1": 52, "speed_km_per_s": 6.2, "lifetime_ps": 55, "percent_of_heat": 8.8}, {"branch": 2, "at": "q = (1/9, 0, 0)", "equivalent_wavevectors": 6, "frequency_cm-1": 28, "speed_km_per_s": 3.3, "lifetime_ps": 190, "percent_of_heat": 8.6}, {"branch": 3, "at": "q = (1/9, 0, 1/5)", "equivalent_wavevectors": 12, "frequency_cm-1": 58, "speed_km_per_s": 5.5, "lifetime_ps": 22, "percent_of_heat": 4.6}, {"branch": 1, "at": "q = (1/9, 0, 1/5)", "equivalent_wavevectors": 12, "frequency_cm-1": 30, "speed_km_per_s": 2.7, "lifetime_ps": 47, "percent_of_heat": 2.4}, {"branch": 2, "at": "q = (2/9, −1/9, 1/5)", "equivalent_wavevectors": 6, "frequency_cm-1": 52, "speed_km_per_s": 3.1, "lifetime_ps": 82, "percent_of_heat": 2.2}, {"branch": 2, "at": "q = (1/9, 1/9, 0)", "equivalent_wavevectors": 6, "frequency_cm-1": 48, "speed_km_per_s": 3.3, "lifetime_ps": 57, "percent_of_heat": 1.9}, {"branch": 3, "at": "q = (0, 0, 1/5)", "equivalent_wavevectors": 2, "frequency_cm-1": 30, "speed_km_per_s": 4.1, "lifetime_ps": 81, "percent_of_heat": 1.8}, {"branch": 5, "at": "q = (2/9, 0, 1/5)", "equivalent_wavevectors": 12, "frequency_cm-1": 103, "speed_km_per_s": 5.2, "lifetime_ps": 12, "percent_of_heat": 1.8}], "heat_capacity_weighted_anharmonic_linewidth_percent_of_frequency": 0.81, "cubic_forces_at_classical_thermal_displacements_percent_of_harmonic": 12, "four_phonon_percent_of_heat_carrying_phonons_scattering": 5, "tunnelling_percent_of_conductivity": 2}, "structure": {"cell": {"a": 5.168, "c": 9.218}, "sites": [["Mn", "2b", 0, 0, 0], ["Pt", "2c", "1/3", "2/3", 0.25], ["Te", "2d", "2/3", "1/3", 0.25], ["O", "12i", 0.0093, 0.3585, 0.6353]], "relaxed_in": "r²SCAN+U (U = 1.7 eV on Mn)", "starting_structure": "a calculated one from the Alexandria database"}, "ground_state": {"method": "r²SCAN+U", "program": "dft", "energy_above_hull_meV_per_atom": 0, "magnetic_order": "antiferromagnetic"}, "notes_on_the_results": {"notes": ["The conductivity would be 5% higher without four-phonon scattering, and unchanged in the relaxation-time approximation.", "Our own correction for the longest sound waves, which phono3py's mesh samples poorly, gives 13% of the conductivity.", "By the fitted force constants, the lowest optical mode at Γ is 67 cm⁻¹, moving the atoms mostly perpendicular to c, with 50% of its kinetic energy on Pt, 29% on Te and 21% on O; and the lowest mode of the waves that double the cell, at A, is 44 cm⁻¹, moving the atoms mostly perpendicular to c, with 44% of its kinetic energy on Pt, 28% on Te and 20% on O. A mode can be low because its atoms are heavy, so these shares needn't show which atom is held most loosely.", "A separate calculation of its harmonic spectrum, by frozen waves, found no imaginary mode at its own wavevectors."]}, "run_times": {"this_property": ["Drawing of randomly displaced supercells: 2 s on 4 vCPUs (AMD EPYC).", "r²SCAN+U single point, 82 runs (spin-polarised): from 9 s (54 atoms, 6 k-points) to 47 s (90 atoms, 2×2×2 k-mesh) on 16 vCPUs (AMD EPYC), summing to 31 min.", "PBEsol+U single point (18 atoms, 48 k-points, spin-polarised): 9 s on 4 vCPUs (AMD EPYC).", "PBEsol+U single point (18 atoms, 196 k-points, spin-polarised): 10 s on 16 vCPUs (AMD EPYC).", "PBEsol+U relaxation (18 atoms, 48 k-points, spin-polarised, 6 steps): 11 s on 16 vCPUs (AMD EPYC).", "PBEsol+U single point with band energies, 2 runs (18 atoms, 196 k-points, spin-polarised): 12 s (bands at 56 k-points) and 18 s (bands at 73 k-points) on 16 vCPUs (AMD EPYC).", "PBEsol+U DFPT permittivity and Born charges with their ground state (18 atoms, 75 k-points, further k-points of its own for the field's response, spin-polarised): 33 s on 16 vCPUs (AMD EPYC).", "phono3py and FourPhonon, phonon Boltzmann transport with three-phonon scattering and randomly sampled four-phonon processes, after a fit of force constants to given forces (18 atoms, 405 three-phonon q-points): 3.5 min on 16 vCPUs (AMD EPYC).", "Together these used 9.6 vCPU-hours."]}}